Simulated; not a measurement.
{"material": "amorphous SiO₂/largely crystalline HfO₂ with an oxide layer of 75% P and 25% Sr", "family": "dipole layers between amorphous silica and largely crystalline hafnia", "design": {"dopant": "Sr", "codopant": "P", "share": 75}, "added_cations_1e14_per_cm2": {"P": 5.44, "Sr": 1.81}, "method": "Learned potentials made this structure. NEP89 quenched the two films, and PET-MAD relaxed them, and then, with every mass set to 25 u, melted the middle of the stack at 5000 K, held it at 3200 K for 4.5 ps, cooled it to 1400 K in 9 ps and then to 100 K, and relaxed it. r²SCAN at 500 eV (PAW, Γ point, dipole correction) then relaxed it for up to 12 steps, towards 0.12 eV/Å. Atoms tagged 0 stayed where the potentials put them, and those tagged 2 moved as one body. The undoped stacks' and crystalline oxides' values were calculated beforehand in the DFT code, with the same PAW files. A threshold shift is the vacuum step of a blank, which is the same stack with a layer of HfO₂, less this stack's. In trials with P alone, no chain of bonds joined the silica to the hafnia in 3 of 16 cells. The shift of such a cell is that of two separate faces with the oxide between them, and not of a bonded gate stack.", "check_against_measurements": "This method missed its check: for six elements, differences between mean shifts were 0.32 V off, where 0.25 was allowed and predicting no change gives 0.44. That supports a large change's direction, and not its size. The other quantities are unchecked. No measured shift was compared for P. Measured with Sr alone, in other stacks: the most negative of five caps of unknown dose (Kirsch et al., Applied Physics Letters, 2008), whose shifts were 0.25 to 0.6 V in size (Sivasubramani et al., VLSI Symposium 2007).", "limits": "There is no silicon channel, gate metal or fixed charge, and the layer was put at the interface by hand. The potentials have no explicit long-range electrostatics. PET-MAD's energies favour large dipoles more than r²SCAN's do, so it probably exaggerates differences between layers. The slab's free faces can set its gap. The melt's height is fixed by an assumed volume for each oxide, which the added thickness mostly repeats.", "note": "This is one small glass. Its step scatters from glass to glass by 0.6 to 1.2 V, depending on the layer, so only the mean of many is a prediction. A state's shares are as the DFT code divides it among the atoms, and another division would give other shares.", "zero_of_the_shifts": "The blank only adds HfO₂ to HfO₂, which should shift nothing, yet its vacuum step lies 0.26 ± 0.05 V from that of the stack with no layer, for an unknown cause. So the zero of these shifts is unsure by about that much, and those from the blank were mostly more negative than the measured ones.", "threshold_shift_of_all_cells_V": {"mean": -0.526, "standard_error": 0.096, "cells": 126, "mean_from_the_stack_with_no_layer": -0.262}, "r2SCAN": {"vacuum_step_hafnia_less_silica_eV": 0.19, "slab_gap_eV": 3.901, "highest_filled_state_shares": {"O": 0.94, "Si": 0.0, "Hf": 0.05, "P": 0.0, "Sr": 0.0}, "lowest_empty_state_shares": {"O": 0.67, "Si": 0.32, "Hf": 0.0, "P": 0.0, "Sr": 0.01}, "threshold_shift_V": -1.739, "largest_force_left_eV_per_angstrom": 0.079, "dopants": {"P": {"effective_coordination_number": 3.88, "oxygen_bond_angstrom": 1.536, "share_of_its_oxygens_on_Si": 0.14, "share_of_its_oxygens_on_Hf": 0.55}, "Sr": {"effective_coordination_number": 4.93, "oxygen_bond_angstrom": 2.46, "share_of_its_oxygens_on_Si": 0.27, "share_of_its_oxygens_on_Hf": 0.36}}, "Si_O_Si_bridges": 46, "oxygens_on_one_Si": 4, "O_O_bonds": 0}, "structure_from_the_learned_potentials": {"cell_angstrom": [10.5, 10.5, 30.0], "elements": "O O Si O O O O O O O Si O O O Si Si O O Si Si O O Si Si O O Si O Si Si O Si Si Si Si Si O Si Si O Si O Si O O O O O Si O O O O O O Si O O O O O O O Si O O Si O O O O O Hf O O Hf O O O O O Hf Hf Hf O Hf O O O O Hf O O O Hf O O Hf Hf O O O O O O O Hf O O O Hf Hf Hf O O O O O O O O Hf O O O Hf Hf Hf O Hf O Hf O O Hf O O O O Hf Hf Hf O O O P O P O O O Sr O P O P O O O O O O Sr O P P O O O", "tags": "0101110100101101000010010111110001110000000001010000111101111101111110002112122122111122222122111122112112122111211221212211211212222112112212211111111111111111111111111", "positions_angstrom": [[8.918, 8.432, 8.33], [3.133, 10.467, 12.213], [9.775, 1.052, 7.096], [7.803, 10.164, 10.109], [9.518, 8.397, 11.046], [5.491, 0.695, 11.083], [4.837, 8.443, 7.928], [9.889, 6.559, 12.955], [6.283, 1.078, 8.544], [0.777, 1.049, 6.509], [5.792, 7.347, 11.127], [5.702, 6.305, 5.499], [0.856, 0.075, 10.713], [4.88, 6.7, 9.935], [7.134, 6.383, 6.372], [1.467, 10.358, 12.195], [3.78, 4.45, 5.244], [2.109, 9.531, 5.384], [1.842, 8.138, 6.225], [5.511, 2.351, 7.898], [7.714, 9.411, 15.745], [2.535, 3.349, 7.198], [4.111, 5.93, 5.895], [8.786, 3.377, 10.378], [6.579, 3.515, 7.675], [0.941, 8.91, 12.711], [0.474, 1.379, 9.857], [3.501, 5.469, 12.122], [9.983, 8.147, 12.589], [8.394, 8.651, 9.892], [4.159, 5.885, 7.519], [8.142, 3.76, 7.397], [2.794, 3.078, 8.767], [1.117, 2.642, 13.476], [2.387, 4.523, 11.476], [10.124, 5.048, 12.399], [8.94, 2.442, 6.797], [2.239, 0.499, 6.082], [9.228, 8.556, 6.739], [8.087, 7.658, 5.97], [5.133, 6.892, 8.362], [8.111, 5.044, 6.372], [3.501, 2.99, 5.934], [4.367, 2.756, 8.967], [4.866, 2.257, 6.424], [10.196, 2.571, 10.64], [2.849, 6.98, 5.576], [5.368, 3.977, 13.344], [3.508, 9.333, 8.257], [3.264, 0.193, 7.363], [6.653, 6.576, 7.914], [2.259, 8.384, 7.794], [7.189, 7.679, 10.379], [0.938, 5.228, 11.488], [2.299, 3.184, 12.471], [4.313, 10.028, 11.164], [0.204, 7.961, 6.282], [2.585, 4.228, 9.892], [7.557, 2.294, 10.569], [5.893, 6.399, 12.404], [5.082, 8.717, 11.653], [0.884, 1.116, 13.011], [8.663, 4.085, 8.908], [6.812, 0.927, 10.079], [3.548, 9.791, 9.781], [8.846, 4.535, 11.517], [4.798, 5.412, 13.148], [1.853, 1.868, 9.222], [10.48, 3.839, 13.495], [9.102, 10.183, 6.487], [2.8, 1.732, 5.151], [9.939, 0.973, 8.716], [10.314, 8.117, 24.422], [4.779, 5.472, 21.033], [8.95, 2.624, 21.097], [6.814, 2.869, 24.425], [1.552, 5.356, 21.172], [1.567, 4.162, 24.796], [3.314, 1.394, 23.035], [5.009, 10.077, 21.048], [10.312, 9.368, 22.839], [3.314, 2.867, 24.423], [8.577, 1.468, 19.59], [10.255, 9.327, 20.792], [10.257, 6.385, 16.177], [8.284, 6.423, 19.517], [8.564, 1.723, 24.849], [3.314, 6.644, 23.037], [6.815, 6.644, 23.036], [8.562, 9.412, 24.797], [8.564, 5.531, 23.324], [8.525, 0.053, 21.212], [10.315, 6.646, 23.033], [1.563, 1.721, 24.847], [1.327, 1.41, 19.25], [8.714, 8.078, 20.682], [6.329, 7.607, 19.784], [10.24, 4.003, 20.684], [3.314, 8.118, 24.424], [5.063, 1.721, 24.848], [1.564, 0.133, 21.164], [8.953, 7.666, 17.932], [10.313, 1.395, 23.036], [10.186, 2.713, 18.902], [1.387, 8.089, 20.724], [5.064, 6.971, 24.849], [5.064, 6.184, 19.064], [6.813, 9.367, 22.84], [10.313, 4.118, 22.842], [1.402, 2.403, 15.086], [6.879, 9.267, 20.692], [6.536, 10.361, 17.123], [6.815, 8.116, 24.424], [2.695, 10.372, 18.897], [10.131, 8.888, 16.025], [5.06, 4.162, 24.797], [8.56, 4.164, 24.799], [6.823, 5.34, 18.832], [6.814, 1.394, 23.037], [1.663, 2.835, 20.591], [8.566, 6.971, 24.849], [5.064, 0.281, 23.324], [3.459, 7.893, 19.129], [6.107, 3.239, 17.506], [3.314, 4.118, 22.839], [1.568, 6.565, 19.428], [3.266, 4.152, 20.73], [1.562, 0.282, 23.321], [3.036, 5.295, 19.063], [5.064, 5.532, 23.324], [5.063, 9.412, 24.797], [8.562, 0.283, 23.324], [6.813, 4.116, 22.841], [10.24, 0.133, 19.245], [3.146, 9.369, 20.611], [1.562, 9.412, 24.795], [2.148, 0.067, 16.125], [8.758, 5.379, 21.153], [3.314, 9.366, 22.839], [10.314, 2.868, 24.425], [3.048, 9.058, 17.263], [1.563, 5.532, 23.324], [1.562, 6.971, 24.849], [8.01, 1.608, 17.528], [9.029, 8.863, 13.72], [2.411, 1.59, 16.061], [4.927, 9.285, 16.903], [9.078, 9.671, 15.091], [0.946, 7.91, 17.863], [2.885, 7.545, 15.972], [1.975, 2.182, 17.424], [5.163, 1.817, 13.666], [6.659, 2.26, 19.779], [7.284, 2.607, 16.576], [7.325, 10.136, 18.95], [10.152, 7.619, 16.988], [4.625, 6.138, 17.042], [3.776, 1.88, 15.562], [8.148, 3.659, 16.014], [4.336, 6.144, 14.55], [10.321, 5.547, 19.099], [2.528, 5.05, 16.013], [0.139, 4.085, 16.62], [9.5, 0.562, 14.95], [3.551, 6.134, 15.921], [5.556, 2.378, 18.754], [5.158, 1.065, 18.126], [6.566, 1.57, 15.674], [4.347, 3.036, 19.387]]}, "structure_after_r2SCAN": {"cell_angstrom": [10.5, 10.5, 30.0], "elements": "O O Si O O O O O O O Si O O O Si Si O O Si Si O O Si Si O O Si O Si Si O Si Si Si Si Si O Si Si O Si O Si O O O O O Si O O O O O O Si O O O O O O O Si O O Si O O O O O Hf O O Hf O O O O O Hf Hf Hf O Hf O O O O Hf O O O Hf O O Hf Hf O O O O O O O Hf O O O Hf Hf Hf O O O O O O O O Hf O O O Hf Hf Hf O Hf O Hf O O Hf O O O O Hf Hf Hf O O O P O P O O O Sr O P O P O O O O O O Sr O P P O O O", "tags": "0101110100101101000010010111110001110000000001010000111101111101111110002112122122111122222122111122112112122111211221212211211212222112112212211111111111111111111111111", "positions_angstrom": [[8.918, 8.432, 8.33], [3.149, 10.462, 12.209], [9.775, 1.052, 7.096], [7.808, 10.179, 10.1], [9.587, 8.438, 10.965], [5.48, 0.7, 11.053], [4.837, 8.443, 7.928], [9.858, 6.639, 12.878], [6.283, 1.078, 8.544], [0.777, 1.049, 6.509], [5.827, 7.367, 11.099], [5.702, 6.305, 5.499], [0.845, 0.124, 10.751], [4.899, 6.712, 9.926], [7.134, 6.383, 6.372], [1.48, 10.419, 12.227], [3.78, 4.45, 5.244], [2.109, 9.531, 5.384], [1.842, 8.138, 6.225], [5.511, 2.351, 7.898], [7.598, 9.754, 15.502], [2.535, 3.349, 7.198], [4.111, 5.93, 5.895], [8.759, 3.395, 10.38], [6.579, 3.515, 7.675], [0.902, 8.995, 12.751], [0.457, 1.403, 9.871], [3.434, 5.644, 12.005], [9.961, 8.223, 12.537], [8.414, 8.674, 9.879], [4.159, 5.885, 7.519], [8.142, 3.76, 7.397], [2.794, 3.078, 8.767], [1.117, 2.798, 13.363], [2.346, 4.668, 11.357], [10.084, 5.155, 12.279], [8.94, 2.442, 6.797], [2.239, 0.499, 6.082], [9.228, 8.556, 6.739], [8.087, 7.658, 5.97], [5.133, 6.892, 8.362], [8.111, 5.044, 6.372], [3.501, 2.99, 5.934], [4.367, 2.756, 8.967], [4.866, 2.257, 6.424], [10.17, 2.596, 10.64], [2.849, 6.98, 5.576], [5.216, 4.052, 13.195], [3.508, 9.333, 8.257], [3.264, 0.193, 7.363], [6.653, 6.576, 7.914], [2.259, 8.384, 7.794], [7.224, 7.692, 10.358], [0.873, 5.338, 11.325], [2.263, 3.323, 12.32], [4.313, 10.025, 11.154], [0.204, 7.961, 6.282], [2.58, 4.308, 9.791], [7.536, 2.309, 10.567], [5.936, 6.406, 12.347], [5.108, 8.73, 11.62], [1.015, 1.226, 13.026], [8.663, 4.085, 8.908], [6.813, 0.933, 10.077], [3.534, 9.788, 9.777], [8.786, 4.604, 11.452], [4.731, 5.518, 13.04], [1.844, 1.89, 9.243], [10.454, 3.955, 13.348], [9.102, 10.183, 6.487], [2.8, 1.732, 5.151], [9.939, 0.973, 8.716], [10.329, 8.663, 24.151], [4.79, 5.988, 20.787], [8.974, 3.126, 20.827], [6.828, 3.415, 24.153], [1.569, 5.88, 20.906], [1.581, 4.709, 24.525], [3.328, 1.94, 22.764], [5.028, 10.554, 20.753], [10.327, 9.915, 22.567], [3.328, 3.414, 24.151], [8.611, 1.972, 19.313], [10.262, 9.835, 20.538], [10.311, 6.895, 15.84], [8.301, 6.919, 19.239], [8.579, 2.27, 24.578], [3.328, 7.191, 22.766], [6.83, 7.19, 22.765], [8.577, 9.958, 24.525], [8.579, 6.078, 23.053], [8.534, 0.566, 20.938], [10.329, 7.193, 22.762], [1.577, 2.268, 24.576], [1.354, 1.876, 19.043], [8.743, 8.585, 20.386], [6.361, 8.096, 19.491], [10.256, 4.507, 20.427], [3.329, 8.664, 24.153], [5.078, 2.268, 24.577], [1.588, 0.65, 20.896], [8.946, 8.095, 17.61], [10.328, 1.941, 22.765], [10.237, 3.207, 18.644], [1.387, 8.603, 20.441], [5.079, 7.518, 24.577], [5.11, 6.636, 18.84], [6.828, 9.914, 22.569], [10.328, 4.665, 22.571], [1.389, 2.744, 14.974], [6.9, 9.758, 20.43], [6.526, 10.83, 16.898], [6.83, 8.663, 24.152], [2.719, 10.829, 18.647], [10.062, 9.404, 15.757], [5.074, 4.709, 24.526], [8.575, 4.71, 24.527], [6.858, 5.79, 18.595], [6.829, 1.941, 22.766], [1.708, 3.338, 20.347], [8.581, 7.518, 24.578], [5.078, 0.828, 23.052], [3.472, 8.363, 18.876], [6.187, 3.723, 17.162], [3.328, 4.664, 22.568], [1.566, 7.058, 19.171], [3.274, 4.66, 20.465], [1.577, 0.828, 23.05], [3.033, 5.803, 18.821], [5.078, 6.078, 23.053], [5.078, 9.958, 24.526], [8.577, 0.829, 23.052], [6.828, 4.663, 22.57], [10.264, 0.618, 18.98], [3.163, 9.856, 20.352], [1.576, 9.959, 24.524], [2.155, 0.466, 15.941], [8.792, 5.895, 20.875], [3.328, 9.913, 22.568], [10.328, 3.414, 24.153], [3.054, 9.459, 17.047], [1.578, 6.079, 23.053], [1.577, 7.518, 24.578], [8.089, 2.081, 17.235], [8.894, 8.938, 13.548], [2.452, 1.979, 15.904], [4.92, 9.766, 16.675], [8.922, 9.965, 14.767], [0.939, 8.41, 17.569], [2.96, 7.917, 15.751], [2.076, 2.608, 17.254], [5.179, 1.896, 13.504], [6.722, 2.808, 19.464], [7.346, 3.04, 16.261], [7.347, 10.634, 18.695], [10.16, 8.101, 16.687], [4.668, 6.501, 16.829], [3.793, 2.256, 15.344], [8.205, 4.058, 15.634], [4.308, 6.351, 14.378], [10.338, 6.033, 18.812], [2.499, 5.442, 15.909], [0.158, 4.574, 16.418], [9.227, 0.833, 14.344], [3.561, 6.481, 15.755], [5.616, 2.928, 18.444], [5.184, 1.597, 17.873], [6.606, 1.963, 15.422], [4.446, 3.667, 19.06]]}, "run_times": ["melt and quench of 2 cells with the learned potential PET-MAD, 64 runs (169 atoms): 3,320 to 8,867 s each on 4 vCPUs (AMD EPYC).", "r²SCAN relaxation, 127 runs (169 atoms): 142 to 1,340 s each on 16 vCPUs (AMD EPYC, Intel Xeon).", "HSE06 single point, 4 runs (169 atoms): 420 to 1,516 s each on 16 vCPUs (AMD EPYC, Intel Xeon)."]}